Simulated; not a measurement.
{"formula": "SrS3O9", "space_group": "P2_1", "property": "Raman spectrum", "method": {"name": "harmonic modes at Γ, from force constants, Born charges and Raman tensors by perturbation theory in r²SCAN, with Placzek's formula for a powder's areas at 532 nm and 300 K, off resonance", "program": "The DFT code, with our own scripts for the modes, their symmetries and their areas", "known_error": "In our tests on 40 insulators, half of 110 measured Raman lines were met within 1.4%, and nine in ten within 7%; the line of largest area was the one that is measured strongest in 8 of 10 crystals (whose spectra we took from memory), and no efficiency was set against a measured one."}, "notes": ["Strongest means of largest area. Widths aren't calculated, and a narrow line may stand taller.", "Only a few kinds of bond are examined in naming a mode's motion, so it may also stretch others.", "Stability away from Γ wasn't calculated.", "The remaining notes are on the crystal's structure and ground state.", "The gap in r²SCAN is typically 20 to 30% too narrow, by our tests."], "caution": "Some of these results are doubtful; see the notes after them.", "values": {"lines_allowed_by_symmetry": 75, "strongest_line_cm-1": 1152, "strongest_line_percent_of_area": 14, "strongest_line_efficiency_1e-9_per_cm_per_sr": 59, "total_efficiency_1e-9_per_cm_per_sr": 410, "lines": [{"frequency_cm-1": 21, "symmetry": "B", "area_percent_of_strongest": null, "kinetic_energy_and_motion": "O 67%, S 25%"}, {"frequency_cm-1": 40, "symmetry": "A", "area_percent_of_strongest": null, "kinetic_energy_and_motion": "O 48%, S 26%, Sr 25%"}, {"frequency_cm-1": 47, "symmetry": "A", "area_percent_of_strongest": null, "kinetic_energy_and_motion": "O 52%, S 27%, Sr 20%"}, {"frequency_cm-1": 60, "symmetry": "A", "area_percent_of_strongest": 1, "kinetic_energy_and_motion": "O 59%, Sr 23%, S 18%"}, {"frequency_cm-1": 64, "symmetry": "B", "area_percent_of_strongest": 5, "kinetic_energy_and_motion": "O 73%, S 17%"}, {"frequency_cm-1": 78, "symmetry": "A", "area_percent_of_strongest": 45, "kinetic_energy_and_motion": "O 59%, S 25%, Sr 16%"}, {"frequency_cm-1": 83, "symmetry": "A", "area_percent_of_strongest": 11, "kinetic_energy_and_motion": "O 48%, S 30%, Sr 21%"}, {"frequency_cm-1": 91, "symmetry": "B", "area_percent_of_strongest": "<1", "kinetic_energy_and_motion": "Sr 46%, O 35%, S 18%"}, {"frequency_cm-1": 92, "symmetry": "B", "area_percent_of_strongest": "<1", "kinetic_energy_and_motion": "O 81%"}, {"frequency_cm-1": 97, "symmetry": "A", "area_percent_of_strongest": "<1", "kinetic_energy_and_motion": "O 79%"}, {"frequency_cm-1": 98, "symmetry": "B", "area_percent_of_strongest": 4, "kinetic_energy_and_motion": "O 75%, S 24%"}, {"frequency_cm-1": 104, "symmetry": "B", "area_percent_of_strongest": 4, "kinetic_energy_and_motion": "O 60%, Sr 21%, S 19%"}, {"frequency_cm-1": 109, "symmetry": "B", "area_percent_of_strongest": 3, "kinetic_energy_and_motion": "O 67%, S 24%"}, {"frequency_cm-1": 110, "symmetry": "A", "area_percent_of_strongest": 11, "kinetic_energy_and_motion": "O 83%, S 15%"}, {"frequency_cm-1": 116, "symmetry": "A", "area_percent_of_strongest": 5, "kinetic_energy_and_motion": "O 43%, Sr 42%, S 15%"}, {"frequency_cm-1": 116, "symmetry": "B", "area_percent_of_strongest": 2, "kinetic_energy_and_motion": "O 53%, S 29%, Sr 18%"}, {"frequency_cm-1": 124, "symmetry": "A", "area_percent_of_strongest": 12, "kinetic_energy_and_motion": "O 77%, S 22%"}, {"frequency_cm-1": 128, "symmetry": "B", "area_percent_of_strongest": 3, "kinetic_energy_and_motion": "O 52%, S 32%, Sr 17%"}, {"frequency_cm-1": 130, "symmetry": "A", "area_percent_of_strongest": 3, "kinetic_energy_and_motion": "O 66%, Sr 28%"}, {"frequency_cm-1": 143, "symmetry": "A", "area_percent_of_strongest": 8, "kinetic_energy_and_motion": "O 68%, S 21%"}, {"frequency_cm-1": 145, "symmetry": "B", "area_percent_of_strongest": 2, "kinetic_energy_and_motion": "O 56%, Sr 35%"}, {"frequency_cm-1": 150, "symmetry": "B", "area_percent_of_strongest": 2, "kinetic_energy_and_motion": "O 43%, Sr 38%, S 19%"}, {"frequency_cm-1": 151, "symmetry": "A", "area_percent_of_strongest": 10, "kinetic_energy_and_motion": "O 53%, Sr 31%, S 16%"}, {"frequency_cm-1": 165, "symmetry": "A", "area_percent_of_strongest": 5, "kinetic_energy_and_motion": "O 67%, S 21%"}, {"frequency_cm-1": 166, "symmetry": "B", "area_percent_of_strongest": 3, "kinetic_energy_and_motion": "O 78%"}, {"frequency_cm-1": 173, "symmetry": "A", "area_percent_of_strongest": 10, "kinetic_energy_and_motion": "O 47%, Sr 28%, S 24%"}, {"frequency_cm-1": 185, "symmetry": "B", "area_percent_of_strongest": 1, "kinetic_energy_and_motion": "O 70%, S 20%"}, {"frequency_cm-1": 200, "symmetry": "B", "area_percent_of_strongest": 1, "kinetic_energy_and_motion": "O 91%; bends S₂O₇ groups"}, {"frequency_cm-1": 211, "symmetry": "A", "area_percent_of_strongest": 8, "kinetic_energy_and_motion": "O 91%; bends S₂O₇ groups"}, {"frequency_cm-1": 224, "symmetry": "A", "area_percent_of_strongest": 16, "kinetic_energy_and_motion": "O 89%; turns SO₂ groups"}, {"frequency_cm-1": 225, "symmetry": "B", "area_percent_of_strongest": 5, "kinetic_energy_and_motion": "O 88%"}, {"frequency_cm-1": 282, "symmetry": "B", "area_percent_of_strongest": 10, "kinetic_energy_and_motion": "O 60%, S 40%; turns SO₂ groups"}, {"frequency_cm-1": 283, "symmetry": "A", "area_percent_of_strongest": 30, "kinetic_energy_and_motion": "O 61%, S 38%; turns SO₂ groups"}, {"frequency_cm-1": 306, "symmetry": "A", "area_percent_of_strongest": 8, "kinetic_energy_and_motion": "O 91%; bends S₂O₇ groups"}, {"frequency_cm-1": 307, "symmetry": "B", "area_percent_of_strongest": 8, "kinetic_energy_and_motion": "O 91%; bends S₂O₇ groups"}, {"frequency_cm-1": 331, "symmetry": "B", "area_percent_of_strongest": 4, "kinetic_energy_and_motion": "O 88%; bends S₂O₇ groups"}, {"frequency_cm-1": 332, "symmetry": "A", "area_percent_of_strongest": 15, "kinetic_energy_and_motion": "O 88%; bends S₂O₇ groups"}, {"frequency_cm-1": 339, "symmetry": "A", "area_percent_of_strongest": 26, "kinetic_energy_and_motion": "O 84%, S 16%; bends S₂O₇ groups"}, {"frequency_cm-1": 340, "symmetry": "B", "area_percent_of_strongest": 13, "kinetic_energy_and_motion": "O 83%, S 17%; bends S₂O₇ groups"}, {"frequency_cm-1": 451, "symmetry": "A", "area_percent_of_strongest": 1, "kinetic_energy_and_motion": "O 99%; bends S₂O₇ groups"}, {"frequency_cm-1": 454, "symmetry": "B", "area_percent_of_strongest": 2, "kinetic_energy_and_motion": "O 99%; bends S₂O₇ groups"}, {"frequency_cm-1": 497, "symmetry": "A", "area_percent_of_strongest": 9, "kinetic_energy_and_motion": "O 90%; bends S₂O₇ groups"}, {"frequency_cm-1": 503, "symmetry": "B", "area_percent_of_strongest": 6, "kinetic_energy_and_motion": "O 89%; bends S₂O₇ groups"}, {"frequency_cm-1": 522, "symmetry": "A", "area_percent_of_strongest": 4, "kinetic_energy_and_motion": "O 71%, S 29%; bends S₂O₇ groups"}, {"frequency_cm-1": 528, "symmetry": "B", "area_percent_of_strongest": "<1", "kinetic_energy_and_motion": "O 76%, S 24%; bends S₂O₇ groups"}, {"frequency_cm-1": 540, "symmetry": "A", "area_percent_of_strongest": 2, "kinetic_energy_and_motion": "O 69%, S 30%; bends S₂O₇ groups"}, {"frequency_cm-1": 541, "symmetry": "B", "area_percent_of_strongest": 4, "kinetic_energy_and_motion": "O 67%, S 33%; bends SO₂ groups"}, {"frequency_cm-1": 542, "symmetry": "A", "area_percent_of_strongest": 4, "kinetic_energy_and_motion": "O 58%, S 42%"}, {"frequency_cm-1": 550, "symmetry": "B", "area_percent_of_strongest": 1, "kinetic_energy_and_motion": "O 55%, S 45%; bends S₂O₇ groups"}, {"frequency_cm-1": 566, "symmetry": "B", "area_percent_of_strongest": "<1", "kinetic_energy_and_motion": "O 78%, S 21%; bends S₂O₇ groups"}, {"frequency_cm-1": 569, "symmetry": "A", "area_percent_of_strongest": 2, "kinetic_energy_and_motion": "O 78%, S 22%; bends S₂O₇ groups"}, {"frequency_cm-1": 600, "symmetry": "A", "area_percent_of_strongest": 6, "kinetic_energy_and_motion": "O 81%, S 19%; bends S₂O₇ groups"}, {"frequency_cm-1": 600, "symmetry": "B", "area_percent_of_strongest": 2, "kinetic_energy_and_motion": "O 81%, S 19%; bends S₂O₇ groups"}, {"frequency_cm-1": 640, "symmetry": "A", "area_percent_of_strongest": 2, "kinetic_energy_and_motion": "O 74%, S 26%; bends S₂O₇ groups"}, {"frequency_cm-1": 642, "symmetry": "B", "area_percent_of_strongest": 1, "kinetic_energy_and_motion": "O 73%, S 27%; bends S₂O₇ groups"}, {"frequency_cm-1": 728, "symmetry": "A", "area_percent_of_strongest": 19, "kinetic_energy_and_motion": "O 72%, S 28%; stretches S–O"}, {"frequency_cm-1": 734, "symmetry": "B", "area_percent_of_strongest": 2, "kinetic_energy_and_motion": "O 68%, S 32%; stretches S–O"}, {"frequency_cm-1": 759, "symmetry": "B", "area_percent_of_strongest": 3, "kinetic_energy_and_motion": "O 79%, S 21%; stretches S–O antisymmetrically"}, {"frequency_cm-1": 761, "symmetry": "A", "area_percent_of_strongest": 12, "kinetic_energy_and_motion": "O 75%, S 25%; stretches S–O"}, {"frequency_cm-1": 1044, "symmetry": "B", "area_percent_of_strongest": 2, "kinetic_energy_and_motion": "O 96%; stretches S–O symmetrically"}, {"frequency_cm-1": 1046, "symmetry": "A", "area_percent_of_strongest": 15, "kinetic_energy_and_motion": "O 96%; stretches S–O symmetrically"}, {"frequency_cm-1": 1106, "symmetry": "B", "area_percent_of_strongest": 29, "kinetic_energy_and_motion": "O 85%; stretches S–O symmetrically"}, {"frequency_cm-1": 1107, "symmetry": "A", "area_percent_of_strongest": 93, "kinetic_energy_and_motion": "O 85%; stretches S–O symmetrically"}, {"frequency_cm-1": 1152, "symmetry": "A", "area_percent_of_strongest": 100, "kinetic_energy_and_motion": "O 74%, S 26%; stretches S–O"}, {"frequency_cm-1": 1156, "symmetry": "B", "area_percent_of_strongest": 10, "kinetic_energy_and_motion": "O 74%, S 26%; stretches S–O"}, {"frequency_cm-1": 1221, "symmetry": "B", "area_percent_of_strongest": 7, "kinetic_energy_and_motion": "O 58%, S 42%; stretches S–O antisymmetrically"}, {"frequency_cm-1": 1227, "symmetry": "A", "area_percent_of_strongest": 21, "kinetic_energy_and_motion": "O 59%, S 41%; stretches S–O antisymmetrically"}, {"frequency_cm-1": 1250, "symmetry": "A", "area_percent_of_strongest": 2, "kinetic_energy_and_motion": "O 56%, S 44%; stretches S–O antisymmetrically"}, {"frequency_cm-1": 1265, "symmetry": "B", "area_percent_of_strongest": 2, "kinetic_energy_and_motion": "O 55%, S 45%; stretches S–O antisymmetrically"}, {"frequency_cm-1": 1272, "symmetry": "A", "area_percent_of_strongest": 11, "kinetic_energy_and_motion": "O 54%, S 45%; stretches S–O antisymmetrically"}, {"frequency_cm-1": 1273, "symmetry": "B", "area_percent_of_strongest": 9, "kinetic_energy_and_motion": "O 55%, S 45%; stretches S–O antisymmetrically"}, {"frequency_cm-1": 1282, "symmetry": "A", "area_percent_of_strongest": 8, "kinetic_energy_and_motion": "O 55%, S 45%; stretches S–O antisymmetrically"}, {"frequency_cm-1": 1293, "symmetry": "B", "area_percent_of_strongest": 3, "kinetic_energy_and_motion": "O 58%, S 42%; stretches S–O antisymmetrically"}, {"frequency_cm-1": 1298, "symmetry": "A", "area_percent_of_strongest": 6, "kinetic_energy_and_motion": "O 58%, S 42%; stretches S–O antisymmetrically"}, {"frequency_cm-1": 1312, "symmetry": "B", "area_percent_of_strongest": 4, "kinetic_energy_and_motion": "O 55%, S 45%; stretches S–O antisymmetrically"}], "optical_modes_by_where_symmetry_allows_them": {"Raman and infrared": "38A + 37B"}, "mean_electronic_permittivity": 2.49}, "structure": {"cell": {"a": 7.148, "b": 7.63, "c": 8.639, "beta": 125.76}, "sites": [["Sr", "2a", 0.072, 0, 0.3409], ["S", "2a", 0.055, 1.0012, 0.7429], ["S", "2a", 0.3063, 0.3975, 0.2221], ["S", "2a", 0.4626, 0.8457, 0.178], ["O", "2a", 0.0729, 0.8232, 0.6951], ["O", "2a", 0.2013, 0.5246, 0.3095], ["O", "2a", 0.1754, 0.4395, 1.0213], ["O", "2a", 0.0475, 0.1339, 0.6187], ["O", "2a", 0.2781, 0.2213, 0.2657], ["O", "2a", 0.2167, 1.0451, 0.9436], ["O", "2a", 0.3544, 0.854, 0.2761], ["O", "2a", 0.335, 0.4553, 0.7405], ["O", "2a", 0.5417, 0.46, 0.332]], "relaxed_in": "r²SCAN", "starting_structure": "a calculated one from the Alexandria database"}, "ground_state": {"method": "r²SCAN", "program": "dft", "energy_above_hull_meV_per_atom": 21, "magnetic_order": "none"}, "notes_on_the_results": {"notes": ["Its lines under 50 cm⁻¹ aren't counted among the strongest, in the shares or in the efficiencies. They lie close to the laser's own line, and their areas go nearly as the inverse square of an unsure frequency. As calculated, and in percent of the strongest line above 50 cm⁻¹, those areas are 78 at 21, 28 at 40 and 11 at 47 cm⁻¹.", "The line at 1107 cm⁻¹ is 93% as strong as the strongest, so a small error could make them change places.", "In the vibration at 1152 cm⁻¹, with the largest move of an atom taken as 0.1 Å, the first-order changes of length include −0.06 to +0.13 Å for S–O (1.44 to 1.65 Å long, and changing most at 1.45) and −0.09 to +0.02 Å for Sr–O (2.56 to 3.00 Å long, and changing most at 2.59).", "For the three strongest lines above 50 cm⁻¹, the sites with at least 15% of the kinetic energy are: O8 (37%), O7 (26%) and S3 (19%) in the A line at 1152 cm⁻¹; O9 (22%), O3 (20%) and O5 (18%) in the A line at 1107 cm⁻¹; O8 (29%), S3 (22%) and Sr (16%) in the A line at 78 cm⁻¹. An element's sites are numbered in the structure's order.", "The polar mode at 21 cm⁻¹ is so soft that a small error in the forces would move it far.", "Polar modes are given at their transverse frequencies, with only the Raman area that is scattered within about 15 cm⁻¹ of those. Their longitudinal and oblique waves scatter at other frequencies, up to 1334 cm⁻¹, and are left out of the lines, the total and the shares.", "The remaining notes are on the crystal's structure and ground state.", "The crystal's relaxation moved far from the starting structure."]}, "run_times": {"this_property": ["r²SCAN DFPT Γ-point phonons, permittivity and Born charges with their ground state (26 atoms, 30 k-points, further k-points of its own for the field's response): 2.3 min on 16 vCPUs (Intel Xeon).", "r²SCAN DFPT Raman tensors and χ⁽²⁾ with their ground state (26 atoms, 18 k-points, 3×3×3 k-mesh for the density and further k-points of its own for the field's response): 1.9 min on 16 vCPUs (Intel Xeon).", "Together these used 67 vCPU-minutes."]}}